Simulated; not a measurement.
{"material": "amorphous Sn₃₈Zn₃₆In₂₆ oxide", "nominal_atomic_percent": {"In": 10.36, "O": 60.16, "Sn": 15.14, "Zn": 14.34}, "how_its_cells_were_made": "The learned potential PET-MAD-S 1.6 cooled 6 melts of about 98 atoms (starting temperature 3300 to 3900 K) at 73 to 680 K/ps, with its pressure corrected to DFT's, to 45% of their starting temperature, and then to 300 K in a few ps. VASP, in r²SCAN+rVV10 without spin, then relaxed each glass's atoms and volume at 0 K. Springs kept the hot anions from pairing. So fast a quench leaves more disorder than a real glass has, and the composition may really crystallise or unmix.", "cells": 6, "density": {"method": "The volume that VASP's r²SCAN+rVV10 gave after the learned potential's quench.", "known_error": "It was 4% from the measured density (root mean square) in 45 oxide glasses and dense films.", "g_per_cm3": 6.49}, "thermal_conductivity": {"method": "Calculated by the harmonic theory of Allen and Feldman, in r²SCAN+rVV10 without spin, by our plane-wave PAW DFT code. That relaxed each cell's atoms again at its volume, to 0.003 eV/Å, and found its force constants by perturbation theory, at 500 eV and Γ. They were interpolated to 4×4×4 wavevectors, with the long-ranged forces of the Born charges. A mode's diffusivity sums its couplings to the others by the heat flux, and we gave that sum's delta function a Gaussian's standard deviation of 0.99 to 1.1 meV, which is four spacings of the lower half of the modes. The modes have Bose–Einstein statistics, and the structure is frozen at every temperature. Anharmonicity, the long free paths of sound waves, any electrons' heat and a film's interfaces are left out.", "known_error": "It usually reads low, and it failed its check on films. For about 55 bulk oxide glasses at room temperature, it gave a median 0.8 of the measured value, and 0.65 to 1.1 for eight in ten. About a quarter of those were measured as diffusivities, which we multiplied by our own heat capacities. For 19 oxide and nitride films the median was 0.8 too, but that range was 0.5 to 1.6, and it predicted the changes between one laboratory's films no better than assuming none. In–Zn and In–Ga–Zn oxides read 0.45 to 0.75, and no oxide of Hf or Zr could be checked. Other temperatures are nearly unchecked, and the cold values can be much lower still, as Si₃N₄'s was at 100 K.", "numerical_tests": "In tests on three to fourteen oxide cells each, other k-points, a higher cutoff or HSE06 moved the value at 300 K by under 2%. Twice the atoms moved Al₂O₃'s by 2%, and SiO₂'s by −1 ± 8%. VASP's force constants, with our own sum, agreed within 3% in two cells.", "cautions": ["Some of these results are doubtful; see the notes after them."], "at_300_k_w_per_m_k": 0.81, "its_standard_error_over_the_cells": 0.01, "by_cell_at_300_k_w_per_m_k": {"1": 0.835, "2": 0.811, "3": 0.778, "4": 0.814, "5": 0.764, "6": 0.855}, "thermal_diffusivity_at_300_k_mm2_per_s": 0.312, "by_temperature_w_per_m_k": {"100 K": 0.447, "150 K": 0.592, "200 K": 0.692, "250 K": 0.762, "300 K": 0.81, "400 K": 0.868, "500 K": 0.899, "600 K": 0.918}, "notes_on_the_results": {"cautions": ["In cell 2, some interpolated modes away from Γ are imaginary, and are left out."]}}, "minimum_thermal_conductivity": {"method": "Cahill and Pohl's formula, for comparison, with the speeds of sound from Voigt's averages of VASP's r²SCAN+rVV10 elastic constants. For those a learned potential proposed how the ions follow a strain.", "known_error": "For about 75 oxides and nitrides, the value at 300 K was a median 1.0 times the measured one, and 0.7 to 1.6 for eight in ten. Such cells' Young's moduli average about a fifth under the measured ones, so the speeds are probably a tenth low.", "longitudinal_and_transverse_speeds_km_per_s": [4.99, 2.55], "at_300_k_w_per_m_k": 0.93, "at_high_temperature_w_per_m_k": 1.0}, "thermodynamics": {"method": "Our harmonic sums over the same r²SCAN+rVV10 modes of our DFT code, at constant volume.", "known_error": "They weren't checked against measurements. They leave out anharmonicity, expansion, the glass transition and the configurational entropy.", "heat_capacity_j_per_g_k": {"100 K": 0.178, "150 K": 0.259, "200 K": 0.321, "250 K": 0.366, "300 K": 0.399, "400 K": 0.44, "500 K": 0.463, "600 K": 0.476}, "vibrational_entropy_at_300_k_j_per_k_and_mole_of_atoms": 21.6, "zero_point_energy_mev_per_atom": 63.0}, "vibrations": {"method": "Our sums over the same harmonic r²SCAN+rVV10 modes and Allen–Feldman diffusivities of our DFT code, with the cells pooled. A participation ratio is 1 where all atoms share a mode's energy equally.", "known_error": "They weren't checked against measurements. In four cells of various glasses, VASP's wavenumbers agreed within about 5 cm⁻¹ (root mean square). So small a cell describes the lowest band poorly, and overstates a localised mode's participation ratio.", "columns": ["per cent of the modes", "their mean diffusivity in mm²/s", "per cent of the conductivity at 300 K", "their mean participation ratio at Γ", "per cent of the infrared intensity at Γ, by the Born charges of every cell"], "by_wavenumber_per_cm": {"0 to 50": [1.8, 0.819, 6.1, 0.15, 0.2], "50 to 100": [9.0, 0.444, 16.2, 0.28, 1.6], "100 to 150": [12.2, 0.396, 19.2, 0.32, 2.5], "150 to 200": [9.7, 0.377, 14.1, 0.37, 4.3], "200 to 250": [8.7, 0.3, 9.8, 0.39, 5.7], "250 to 300": [7.8, 0.219, 6.1, 0.36, 8.3], "300 to 350": [6.1, 0.207, 4.2, 0.3, 11.0], "350 to 400": [6.0, 0.23, 4.4, 0.26, 11.7], "400 to 450": [6.5, 0.252, 4.8, 0.26, 16.7], "450 to 500": [6.4, 0.258, 4.4, 0.27, 11.7], "500 to 550": [6.6, 0.257, 4.2, 0.26, 9.4], "550 to 600": [6.2, 0.228, 3.2, 0.24, 6.8], "600 to 650": [5.3, 0.184, 2.0, 0.2, 4.3], "650 to 700": [4.5, 0.137, 1.1, 0.15, 3.6], "700 to 750": [2.6, 0.055, 0.2, 0.06, 1.7], "750 to 800": [0.6, 0.019, 0.0, 0.03, 0.5], "800 to 850": [0.1, 0.003, 0.0, 0.01, 0.1]}}, "dielectric_response": {"method": "Perturbation theory in r²SCAN+rVV10 by our DFT code, on a shifted 2×2×2 mesh, with the ions' part from the harmonic modes at Γ. One soft mode can dominate that part in a cell, so these are medians over every cell.", "known_error": "These weren't themselves checked against measurements. In 356 oxide cells both constants were a median 2% above those of a method in VASP, whose static constant erred by about 25% against measured oxides. That one was 1.6 to 1.8 times too high for five of nine films with much La or Zr, and only 0.4 to 0.6 of the four highest measured constants, those of Nb₂O₅, SrTa₂O₆, LaLuO₃ and a bismuth borate.", "electronic_dielectric_constant": 4.39, "static_dielectric_constant": 16.1, "mean_born_charges_e": {"In": 3.34, "O": -2.1, "Sn": 4.01, "Zn": 2.19}}, "notes_on_the_results": {"remarks": ["1 of the 6 melts showed Bragg peaks at first, and ended amorphous only when cooled again, faster."]}, "run_times": ["r²SCAN+rVV10 relaxation, perturbation theory with a field and Allen–Feldman sums in our DFT code, 6 runs (98 to 100 atoms): 593 to 679 s each on 16 vCPUs (AMD EPYC)."]}